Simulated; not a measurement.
{"formula": "Cd3ZnSe4", "space_group": "P-43m", "property": "core-level binding energy in X-ray photoemission", "of": {"line": "Cd 3d5/2"}, "method": {"name": "HSE06 without the valence electrons' spin–orbit coupling, with a core electron taken out of one atom in a supercell of 32 atoms, and the valence electrons relaxed (ΔSCF)", "program": "dft", "known_error": "In our tests without moments, this calculation in HSE06 put 15 measured lines of elements past Ti too low by 0.4 to 2.8 eV, so only differences between one element's crystals should be set against measurements."}, "notes": ["The hole leaves the supercell charged. The DFT code adds 0.34 eV for its periodic images, with the electrons' permittivity of 6.5 that it gives in r²SCAN.", "Counted from the valence band's top, an energy tells as much of that top as of the atom's charge, and a spectrum that is counted from the Fermi level would lie higher.", "The energies are the calculation's own, with no measured line to set their scale. In the supercell, the DFT code's search for a lower state of the electrons was off. Satellites, vibrations and surfaces are left out.", "The remaining notes are on the crystal's structure and ground state.", "The gap in r²SCAN+rVV10 is typically 20 to 30% too narrow, by our tests."], "values": {"binding_energy_from_the_valence_band_top_eV": 401.74, "counted_from": "the valence band's top"}, "structure": {"cell": {"a": 5.984}, "sites": [["Cd", "3c", 0, 0.5, 0.5], ["Zn", "1a", 0, 0, 0], ["Se", "4e", 0.2376, 0.2376, 0.2376]], "relaxed_in": "r²SCAN+rVV10", "starting_structure": "a calculated one from the Materials Project"}, "ground_state": {"method": "r²SCAN+rVV10", "program": "dft", "energy_above_hull_meV_per_atom": 9, "magnetic_order": "none"}, "notes_on_the_results": {"notes": ["The same calculation in plain r²SCAN gives 404.33 eV. Part of that difference is the core's own, and alike in all of the element's crystals."]}, "run_times": {"this_property": ["HSE06 single point (8 atoms, 32 k-points): 14 s on 16 vCPUs (AMD EPYC).", "r²SCAN DFPT permittivity and Born charges with their ground state (8 atoms, 256 k-points, further k-points of its own for the field's response): 32 s on 16 vCPUs (AMD EPYC).", "pydefect, image-charge correction: 2 s on 4 vCPUs (AMD EPYC).", "HSE06 ΔSCF core-level binding energy from a ground state and a spin-polarised core-hole run (32 atoms, 2×2×2 k-mesh): 15 min on 16 vCPUs (AMD EPYC).", "r²SCAN+rVV10 single point (8 atoms, 32 k-points): 4 s on 4 vCPUs (AMD EPYC).", "r²SCAN single point (8 atoms, 32 k-points): 6 s on 4 vCPUs (AMD EPYC).", "r²SCAN ΔSCF core-level binding energy from a ground state and a spin-polarised core-hole run (32 atoms, 2×2×2 k-mesh): 39 s on 16 vCPUs (AMD EPYC).", "Together these used 4.5 vCPU-hours."]}}